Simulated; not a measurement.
{"formula": "LiCuCrF6", "space_group": "C2/c", "property": "effective masses", "method": {"name": "r²SCAN+U without spin–orbit coupling or phonons, as the bare bands' conductivity masses, averaged over each edge's carriers at 300 K", "program": "The DFT code and BoltzTraP2 26.3.1"}, "notes": ["A carrier's mass is the harmonic mean over directions.", "The distance to the next band is the least at one k-point, among the states within 0.1 eV of the edge.", "A density-of-states mass is that of one band with both spins which would hold as many carriers.", "The moments are held in their order, which a real crystal may have lost at 300 K. Another order, even of nearly the same energy, can halve or double a heavy mass.", "Values are capped at 50 mₑ. A heavier mass is only rough, and the interpolation's noise can make it far too light.", "These masses can depend strongly on the U, and with the same U two codes differed by a quarter in one of our tests. Real carriers in such a crystal may hop as small polarons, which are left out.", "Coordinates of k are in the reciprocal axes of the conventional cell.", "The remaining notes are on the crystal's structure and ground state.", "r²SCAN+U can choose the wrong magnetic order, or give one to a crystal that really has none."], "caution": "Some of these results are doubtful; see the notes after them.", "structure": {"cell": {"a": 4.851, "b": 8.791, "c": 8.88, "beta": 91.27}, "sites": [["Li", "4e", 0, 0.3223, 0.25], ["Cu", "4a", 0, 0, 0], ["Cr", "4e", 0, 0.6539, 0.25], ["F", "8f", 0.1732, 0.4951, 0.3698], ["F", "8f", 0.1739, 0.1925, 0.8638], ["F", "8f", 0.1793, 0.1523, 0.3737]], "relaxed_in": "r²SCAN+U (U = 1 eV on Cr)", "starting_structure": "a calculated one from the Alexandria database"}, "values": {"electron_mass_mₑ": 5.8, "electron_masses_by_direction_mₑ": {"at 14° from [10−1]": 2.6, "at 19° from [101]": 7.9, "along b": "over 50"}, "electron_density_of_states_mass_mₑ": 6.6, "effective_density_of_conduction_states_at_300_K_per_cm3": 4.3e+20, "conduction_bottom_at": "zone-boundary point k = (0, 1, 0)", "distance_to_the_next_conduction_band_of_its_spin_eV": 0.06, "distance_to_the_conduction_bottom_of_the_other_spin_eV": 3.39, "hole_mass_mₑ": 8.2, "hole_masses_by_direction_mₑ": {"at 9° from the normal to the ab plane": 5.9, "along b": 7.6, "at 9° from a": 15}, "hole_density_of_states_mass_mₑ": 6.9, "effective_density_of_valence_states_at_300_K_per_cm3": 4.6e+20, "valence_top_at": "near k = (0.28, 0, −0.25)", "distance_to_the_next_valence_band_of_its_spin_eV": 0.0, "distance_to_the_valence_top_of_the_other_spin_eV": 0.94}, "ground_state": {"method": "r²SCAN+U", "program": "dft", "energy_above_hull_meV_per_atom": 15, "magnetic_order": "ferrimagnetic", "kind_of_order_is_decided_in_this_method": false}, "notes_on_the_results": {"notes": ["Electrons, whose edge lies at the zone-boundary point k = (0, 1, 0): 2.56 mₑ at 14° from [10−1], 7.86 at 19° from [101] and 360 along b, with a harmonic mean of 5.76. Their density-of-states mass, that of one band with both spins which would hold as many carriers as all their valleys do, is 6.61 mₑ. At the edge's own wavevector, the next band of its spin lies 0.26 eV higher. Among the states within 0.1 eV of the edge, that vertical distance falls to about 0.06 eV. The other spin's edge lies about 3.39 eV higher.", "HSE06 puts the conduction bottom at Γ, so the electrons' masses may differ from these.", "HSE06 puts the valence top near k = (0.27, 0, −0.33), so the holes' masses may differ from these.", "The gap of these bands, 0.92 eV, is well under HSE06's, 3.80, but HSE06 can overstate the gaps of such compounds, so either may be the nearer.", "The remaining notes are on the crystal's structure and ground state.", "The crystal's relaxation began in space group P-31c with 18 atoms in the primitive cell, and didn't keep that symmetry.", "The magnetic order is undecided, since the lowest states are too close to rank with confidence.", "The gap depends on the order: in r²SCAN+U and on the same k-points, another state, with opposed spins and no net moment, has a gap that is 0.18 eV wider.", "The crystal has moments on Cu, which has no U, and in our tests on such compounds the gap in r²SCAN+U was typically a third of HSE06's."], "on_the_method": {"known_error": "We have no test on magnets or on bands as narrow as its electrons' and holes', whose masses depend strongly on the functional and the U, and whose real carriers often hop as small polarons."}}, "run_times": {"this_property": ["r²SCAN+U single point with band energies, 6 runs (18 atoms, 245 k-points, spin-polarised): from 29 s (bands at 93 k-points) to 91 s (bands at 320 k-points) on 16 vCPUs (Intel Xeon), summing to 5.0 min.", "BoltzTraP2, band interpolation and Boltzmann transport (18 atoms, 4 bands, 538 irreducible k-points): 6 s on 4 vCPUs (AMD EPYC).", "Together these used 81 vCPU-minutes."]}}